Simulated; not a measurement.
{"formula": "NaSr4B3N6", "space_group": "Im-3m", "property": "Bader charges", "method": {"name": "r²SCAN, with Bader's analysis of the density", "program": "our DFT code", "known_error": "In our tests on over 100 crystals, our DFT code's and VASP's mean charges of an element differed by 0.01 e in the median, and by about 0.3 e at most, in perchlorates, where our DFT code's match a calculation with all the electrons."}, "notes": ["A Bader charge is not an oxidation state: in a salt it's usually smaller, and in an alloy it also counts how the atoms share the space.", "Our own script averages the atoms' charges, and gives any maximum of the density on a bond between two like atoms of a non-metal or metalloid to those atoms.", "The remaining notes are on the crystal's structure and ground state.", "The gap in r²SCAN is typically 20 to 30% too narrow, by our tests."], "structure": {"cell": {"a": 7.536}, "sites": [["Na", "2a", 0, 0, 0], ["Sr", "8c", 0.25, 0.25, 0.25], ["B", "6b", 0, 0.5, 0.5], ["N", "12e", 0.3222, 0, 0]], "relaxed_in": "r²SCAN", "starting_structure": "a measured one from the Crystallography Open Database"}, "values": {"mean_charges_e": {"Na": 0.85, "Sr": 1.55, "B": 2.09, "N": -2.22}, "mean_basin_volumes_Å3": {"Na": 7.3, "Sr": 17.9, "B": 3.7, "N": 20.7}}, "ground_state": {"method": "r²SCAN", "program": "our DFT code", "energy_above_hull_meV_per_atom": 0, "magnetic_order": "none"}, "run_times": {"this_property": ["Our DFT code, r²SCAN single point with Bader charges (14 atoms, 6×6×6 k-mesh): 8 s on 4 vCPUs (AMD EPYC)."]}}